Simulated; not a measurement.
{"formula": "LaMoN3", "space_group": "R3c", "property": "second-order optical susceptibility", "method": {"name": "r²SCAN perturbation theory to third order, for the electrons at low frequency with the ions held", "program": "The DFT code, with our own scripts for the figures over directions", "known_error": "In our tests on CdTe, ZnGeP₂, GaAs and ZnO, whose gaps in r²SCAN are under 1.5 eV, the largest entries were 1.2, 1.2, 1.35 and 3.2 times those measured with infrared light (ZnO's by Zu et al., arXiv:2304.14532), and a smaller entry was far rougher."}, "notes": ["The response has local fields but no excitons, and keeps r²SCAN's own gap, which is about 1.5 eV on its k-mesh, though a mesh can miss the band edges.", "d is half of χ⁽²⁾, in Voigt's notation with x along a and z along c. Symmetry, and Kleinman's at low frequency, gives the entries that aren't listed, and all change sign in the inverted crystal.", "A powder's d is Kurtz and Perry's root mean square over orientations, which ignores phase matching. The largest d is a size, without its sign.", "The remaining notes are on the crystal's structure and ground state.", "The gap in r²SCAN is typically 20 to 30% too narrow, by our tests."], "values": {"powder_d_pm_per_V": 71.8, "largest_d_with_pump_and_harmonic_polarised_alike_pm_per_V": 98.2, "light_polarised_for_that_d": "along c", "d_pm_per_V": {"d33": 98.2, "d31": 48.3, "d22": -1.06}, "refractive_indices_for_light_polarised": {"across c": 3.622, "along c": 3.022}, "miller_ratio_pm_per_V": 0.057}, "structure": {"cell": {"a": 5.694, "c": 14.031}, "sites": [["La", "6a", 0, 0, 0], ["Mo", "6a", 0, 0, 0.247], ["N", "18b", 0.1147, 0.335, 0.3561]], "relaxed_in": "r²SCAN", "starting_structure": "a calculated one from the Materials Project"}, "ground_state": {"method": "r²SCAN", "program": "dft", "energy_above_hull_meV_per_atom": 0, "magnetic_order": "none"}, "notes_on_the_results": {"notes": ["Miller's ratio is the powder's d over the cube of the mean linear susceptibility. The run bounds its own numerical error at 0.05 pm/V in an entry of d."]}, "run_times": {"this_property": ["r²SCAN DFPT Raman tensors and χ⁽²⁾ with their ground state (10 atoms, 4×4×4 k-mesh, 7×7×7 k-mesh for the density and further k-points of its own for the field's response): 95 s on 16 vCPUs (AMD EPYC)."]}}